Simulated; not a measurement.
{"formula": "In5Cl9", "space_group": "R-3c", "property": "relaxed structure and formation energy", "method": {"name": "r²SCAN+rVV10", "program": "dft", "known_error": "On compounds with a large volume per atom in our tests, it missed measured formation enthalpies by 0.06 eV per atom and volumes by 1.7% on average. Its competing phases and elements may have used one too. Put on one zero, their energies agreed within 0.13 meV per atom in nine of ten, but about one magnetic run in fifty ended in another state."}, "notes": ["The hull is built from a list of measured and predicted phases of these elements, in the same method. Most of those were relaxed by a learned potential and then loosely by DFT, which in a few left the potential's cell as it was.", "A label such as In1 counts that element's sites, in the structure's order.", "The formation energy is relative to fcc In and Cl₂ molecules.", "Our list of phases has no other structure of this formula, so none was compared.", "The gap of a halide in r²SCAN+rVV10 is typically 25 to 35% too narrow, by our tests."], "structure": {"cell": {"a": 12.248, "c": 17.315}, "sites": [["In", "12c", 0, 0, 0.1465], ["In", "18e", 0.3216, 0, 0.25], ["Cl", "18e", 0.8414, 0, 0.25], ["Cl", "36f", 0.0101, 0.1835, 0.4144]], "relaxed_in": "r²SCAN+rVV10", "before_relaxation": {"source": "a measured one from the Crystallography Open Database", "space_group": "R-3c", "cell": {"a": 12.343, "c": 17.831}, "sites": [["In", "12c", 0, 0, 0.148], ["In", "18e", 0.3376, 0, 0.25], ["Cl", "18e", 0.8443, 0, 0.25], ["Cl", "36f", 0.0056, 0.177, 0.4108]]}}, "values": {"formation_energy_eV_per_atom": -1.257, "energy_above_hull_meV_per_atom": 19, "cohesive_energy_eV_per_atom": 3.05, "band_gap_eV": 3.08, "gap_is_direct": false, "least_direct_gap_eV": 3.11, "density_g_per_cm3": 3.96, "volume_Å3_per_atom": 26.78, "magnetic_order": "none", "dimensions_of_bonding": 3, "is_polar": false, "nearest_neighbours_Å": {"In–Cl": 2.43}, "neighbours": {"In1": "6 Cl (3 at 2.43 and 3 at 2.64 Å) [InCl₆ octahedron, angles 79 to 103°]", "In2": "12 Cl at 3.34 to 3.77 Å [InCl₁₂ anticuboctahedron]", "Cl1": "6 In (2 at 2.64, 2 at 3.41 and 2 at 3.64 Å, the nearest two 85° apart)", "Cl2": "5 In (1 at 2.43 and 4 at 3.34 to 3.77 Å)"}, "shortest_distances_of_other_pairs_Å": {"In–In": 3.59}, "lowest_mixture_of_other_formulas": [{"formula": "In7Cl9", "space_group": "Pa-3", "share_of_atoms": 0.571, "formation_energy_eV_per_atom": -1.137, "structure_is_from": "the Materials Project"}, {"formula": "InCl3", "space_group": "C2/m", "share_of_atoms": 0.429, "formation_energy_eV_per_atom": -1.461, "structure_is_by_analogy": true}], "energy_above_that_mixture_meV_per_atom": 19}, "measured": ["Measured at an unlisted temperature: a = 12.343 Å and c = 17.831 Å (Meyer and Blachnik, Zeitschrift für anorganische und allgemeine Chemie 503, 126, 1983; COD 1535264). The relaxed volume is 4.4% smaller. In the measured cell, the relaxed fractional coordinates put every atom within 0.20 Å of its measured place.", "Measured: volume 28.01 Å³/atom (diffraction)."], "notes_on_the_results": {"notes": ["DFT reaches this structure both by itself and after a learned potential has taken the relaxation's first steps. No distortion of lower symmetry was looked for, except any that an order of spins or orbitals brings, so the crystal may be unstable against one.", "Through its 6 Cl, In1 shares faces with 7 In, and corners with 6 In (In–Cl–In 149 to 170°). Through its 12 Cl, In2 shares faces with 12 In, and corners with 10 In.", "No moments survive from a start with parallel spins.", "The band gap is indirect, from a point near k = (0.05, 0.14, 0.85) to a point near k = (0, 0, 1). At their nearest, the two edges' k-points lie 0.11 Å⁻¹ apart. The least direct gap lies at a point near k = (0.08, 0, 0.93). Here k is in the reciprocal axes of the conventional cell."]}, "run_times": {"relaxation_and_ground_state": ["r²SCAN+rVV10 single point, 2 runs (28 atoms, 3×3×3 k-mesh, spin-polarised): 9 to 12 s each on 16 vCPUs (AMD EPYC).", "r²SCAN+rVV10 relaxation, 4 runs (28 atoms): from 11 s (3×3×3 k-mesh, 3 steps) to 17 s (3×3×3 k-mesh, 8 steps) on 16 vCPUs (AMD EPYC), summing to 55 s.", "r²SCAN+rVV10 single point with band energies, 3 runs (28 atoms, 3×3×3 k-mesh): from 12 s (bands at 15 k-points) to 16 s (bands at 36 k-points) on 16 vCPUs (AMD EPYC), summing to 43 s.", "Together these used 32 vCPU-minutes."]}}